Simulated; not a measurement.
{"formula": "Ti4Ni2O", "space_group": "Fd-3m", "property": "Raman spectrum", "method": {"name": "harmonic modes at Γ, from force constants by displacements in r²SCAN", "program": "The DFT code, with our own scripts for the modes and their symmetries", "known_error": "In our tests on 8 metals, half of 23 measured Raman lines were met within 2.1%, but three were 13 to 15% off."}, "notes": ["The lines' areas aren't calculated.", "Scattering by magnons is left out.", "The k-points can move a metal's low modes far: in our tests a denser mesh raised one by half in one metal, and made a large imaginary one real in another.", "The remaining notes are on the crystal's structure and ground state.", "r²SCAN can give a metal moments that are too large, or that the real one lacks, and can choose the wrong order."], "caution": "Some of these results are doubtful; see the notes after them.", "values": {"lines_allowed_by_symmetry": 9, "strongest_line_cm-1": null, "strongest_line_percent_of_area": null, "strongest_line_efficiency_1e-9_per_cm_per_sr": null, "total_efficiency_1e-9_per_cm_per_sr": null, "lines": [{"frequency_cm-1": 156, "symmetry": "T2g", "kinetic_energy_and_motion": "Ni 76%, Ti 24%"}, {"frequency_cm-1": 173, "symmetry": "T2g", "kinetic_energy_and_motion": "Ni 63%, Ti 37%"}, {"frequency_cm-1": 191, "symmetry": "Eg", "kinetic_energy_and_motion": "Ti 97%"}, {"frequency_cm-1": 200, "symmetry": "Eg", "kinetic_energy_and_motion": "Ni 97%"}, {"frequency_cm-1": 209, "symmetry": "A1g", "kinetic_energy_and_motion": "Ni 95%"}, {"frequency_cm-1": 214, "symmetry": "T2g", "kinetic_energy_and_motion": "Ni 57%, Ti 43%"}, {"frequency_cm-1": 273, "symmetry": "T2g", "kinetic_energy_and_motion": "Ti 96%"}, {"frequency_cm-1": 281, "symmetry": "A1g", "kinetic_energy_and_motion": "Ti 95%"}, {"frequency_cm-1": 335, "symmetry": "T2g", "kinetic_energy_and_motion": "Ti 100%"}], "optical_modes_by_where_symmetry_allows_them": {"Raman": "2A1g + 2Eg + 5T2g", "infrared": "8T1u", "neither Raman nor infrared": "4A2u + 4Eu + 3T1g + 5T2u"}}, "structure": {"origin_choice": 2, "cell": {"a": 11.285}, "sites": [["Ti", "16c", 0, 0, 0], ["Ti", "48f", 0.4416, 0.125, 0.125], ["Ni", "32e", 0.207, 0.207, 0.207], ["O", "16d", 0.5, 0.5, 0.5]], "relaxed_in": "r²SCAN", "starting_structure": "a measured one from the Crystallography Open Database"}, "ground_state": {"method": "r²SCAN", "program": "dft", "energy_above_hull_meV_per_atom": 0, "magnetic_order": "ferromagnetic"}, "notes_on_the_results": {"notes": ["In r²SCAN the crystal has no gap, so any laser would be in resonance.", "A separate calculation of its harmonic spectrum, by frozen waves, found no imaginary mode at its own wavevectors."]}, "run_times": {"this_property": ["r²SCAN finite-difference Γ-point phonons with their ground state (28 atoms, 7×7×7 k-mesh, spin-polarised): 47 min on 16 vCPUs (AMD EPYC)."]}}